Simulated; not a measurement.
{"formula": "NiPt3Ge4", "space_group": "Pm", "property": "Bader charges", "method": {"name": "r²SCAN, with Bader's analysis of the density", "program": "our DFT code", "known_error": "In our tests on over 100 crystals, our DFT code's and VASP's mean charges of an element differed by 0.01 e in the median, and by about 0.3 e at most, in perchlorates, where our DFT code's match a calculation with all the electrons."}, "notes": ["Sites are numbered by element in the order of the structure's list, and are given only where an element's atoms differ by 0.05 e or more.", "A Bader charge is not an oxidation state: in a salt it's usually smaller, and in an alloy it also counts how the atoms share the space.", "Our own script averages the atoms' charges, and gives any maximum of the density on a bond between two like atoms of a non-metal or metalloid to those atoms.", "Electrons between the atoms, as in an electride, count as an atom's unless the density has a maximum there.", "The values leave out spin–orbit coupling."], "values": {"mean_charges_e": {"Ni": -0.01, "Pt": -0.68, "Ge": 0.51}, "charges_of_unlike_sites_e": {"Pt1": -0.74, "Pt2": -0.69, "Pt3": -0.62, "Ge1": 0.57, "Ge2": 0.53, "Ge3": 0.41, "Ge4": 0.55}, "mean_basin_volumes_Å3": {"Ni": 12.0, "Pt": 19.1, "Ge": 14.0}}, "structure": {"cell": {"a": 5.622, "b": 3.661, "c": 6.094, "beta": 90.05}, "sites": [["Ni", "1a", 0, 0, 0], ["Pt", "1a", 0.4977, 0, 0.1017], ["Pt", "1b", -0.0004, 0.5, 0.615], ["Pt", "1b", 0.4962, 0.5, 0.493], ["Ge", "1a", 0.3063, 0, 0.7225], ["Ge", "1a", 0.8208, 0, 0.378], ["Ge", "1b", 0.1785, 0.5, 0.2031], ["Ge", "1b", 0.6991, 0.5, 0.8968]], "relaxed_in": "r²SCAN", "starting_structure": "a calculated one from the Open Quantum Materials Database"}, "ground_state": {"method": "r²SCAN", "program": "our DFT code", "energy_above_hull_meV_per_atom": 5, "magnetic_order": "none"}, "run_times": {"this_property": ["Our DFT code, r²SCAN single point with Bader charges (8 atoms, 672 k-points): 28 s on 16 vCPUs (AMD EPYC)."]}}